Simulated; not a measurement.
{"formula": "Cs2LiCeBr6", "space_group": "Fm-3m", "property": "magnetic ground state among collinear orders", "method": {"name": "r²SCAN+U (U = 1 eV on Ce)", "program": "dft", "known_error": "On oxides and halides of Ce and uranium we have tested it on only two measured magnets, which are too few to give its error."}, "notes": ["The moments are spins alone, and a site's is that within a sphere whose radius is about 0.4 of its atom's shortest bond.", "The electrons with a U may settle in several states, and this is the lowest that a search found in this cell. The moment on Ce is the spin alone, without the orbital moment, which opposes the spin and is usually larger.", "In our tests on UO₂, CeO₂ and CeF₃, the gap in r²SCAN+U was about 1 to 3 eV too narrow (against the measured gaps in Chen and Kaltsoyannis, J. Phys. Chem. C 126, 11426, 2022; Lukens et al., Chemical Science, 2023; and Itoh et al., Journal of Luminescence, 2009)."], "caution": "Some of these results are doubtful; see the notes after them.", "structure": {"cell": {"a": 11.276}, "sites": [["Cs", "8c", 0.25, 0.25, 0.25], ["Li", "4a", 0, 0, 0], ["Ce", "4b", 0.5, 0.5, 0.5], ["Br", "24e", 0.2433, 0, 0]], "relaxed_in": "r²SCAN+U (U = 1 eV on Ce)", "starting_structure": "a calculated one from the Materials Project"}, "values": {"magnetic_order": "ferromagnetic", "kind_of_order_is_decided_in_this_method": false, "net_moment_μB_per_formula_unit": 1.0, "magnetisation_T": 0.033, "site_moments_μB": {"Ce": 1.0}, "list_of_orders": [{"order": "spins opposed in 2/3 of the Ce–Ce pairs at 7.97 Å", "energy_meV_per_magnetic_atom": -0.1}, {"order": "parallel spins", "energy_meV_per_magnetic_atom": 0}, {"order": "spins opposed in half of the Ce–Ce pairs at 7.97 Å", "energy_meV_per_magnetic_atom": 0.0}, {"order": "no moments", "energy_meV_per_magnetic_atom": 982}]}, "ground_state": {"method": "r²SCAN+U", "program": "dft", "energy_above_hull_meV_per_atom": 1}, "notes_on_the_results": {"notes": ["By their coarse meshes of k-points, the list's energies can be several meV off.", "The magnetic order is undecided, since the lowest states are too close to rank with confidence. One of them has opposed spins and no net moment, and the values are for another. The spins lie 8.0 Å or more apart and hardly couple, so they would be paramagnetic at all but the lowest temperatures.", "No state is clearly lower than this one, of those found from four collinear starts. The list's distances and energies, per Ce, are from rougher runs with fewer k-points, on the structure relaxed from parallel spins. With the full k-points, and relaxed only where that promised a gain, the best other state lies 0.1 meV per Ce lower. That is so slight that parallel spins are shown by convention. In the list, the state at +982 is a metal."]}}